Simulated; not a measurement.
{"material": "Si/Si₀.₂₅Ge₀.₇₅ on Si₀.₇₅Ge₀.₂₅(001)", "family": "junctions of silicon, germanium and tin", "design": {"substrate": "Si0.75Ge0.25", "face": "001", "first": "Si", "second": "Si0.25Ge0.75"}, "junction": "Si/Si₀.₂₅Ge₀.₇₅ on Si₀.₇₅Ge₀.₂₅(001)", "substrate": "Si0.75Ge0.25", "face": "001", "method": "VASP. Each layer is strained to the substrate's lattice and relaxed in r²SCAN+rVV10. Its band edges are HSE06's, plus the shift that spin–orbit coupling gives the valence edge in r²SCAN. A superlattice of the two, relaxed in r²SCAN, lines them up. An alloy's conduction edge is the centre of its lowest unfolded valley. Its valence edge comes from the centre of its cell's three top levels, split again by the standard three-band formula, with its parents' calculated splitting under this strain and the cell's own strength of spin–orbit coupling.", "check_against_measurements": {"summary": "Against 19 measured junctions on (001), the barrier for holes missed by 0.10 eV on average, which passed narrowly. Most were measured by only one laboratory each, 17 have pure silicon as one side, and only three differ in tin, by up to 10%. The four barriers for electrons all join silicon to alloys with at most 35% germanium, so those in germanium-rich or tin alloys are unchecked, as are junctions of germanium with its tin alloys, the (110) face and the gaps.", "properties": {"barrier for holes": {"bar": "met", "least_change_taken_as_resolved": "0.2 eV"}, "barrier for electrons": {"bar": "missed, with only four measured junctions against the six needed, though those were 0.05 eV off on average", "least_change_taken_as_resolved": "0.2 eV"}}}, "limits": "The atoms are at rest and the interfaces abrupt. Each layer is taken as coherent and uniform, whether or not it could be grown so. This method's gaps are mostly too small, by up to about 0.3 eV in cubic III–V compounds, 0.5 in cubic II–VI ones and 0.9 in ZnO, so it can close a narrow gap that is really open. Against the centre of the top levels in cells of 256 atoms, in r²SCAN without spin–orbit coupling, an alloy's valence edge was mostly within 0.04 eV, but up to 0.12 too low in alloys of very unlike anions, whose highest, partly localised level lay up to 0.18 above it. The small cell also mixes the valleys, so the conduction edge can lie 0.3 eV above the cell's lowest level, and is then uncertain by about 0.1.", "definition": "A barrier is the step in energy that a carrier meets in passing from the first layer into the second, as the mean of the superlattice's two interfaces. For electrons it is the second layer's conduction edge less the first's, and for holes the first layer's valence edge less the second's.", "barriers_eV": {"HSE06": {"electrons": 0.428, "holes": -0.585}, "HSE06 with spin–orbit coupling": {"electrons": 0.428, "holes": -0.661}}, "alignment_as_calculated": "of type II, with electrons in the first layer and holes in the second, whose edges lie 0.30 eV apart", "first_layer": {"material": "Si", "cell": "four atoms", "unstrained_a_by_Vegards_law_A": 5.432, "mean_strain_in_plane_percent": 0.99, "strain_along_growth_axis_percent": -0.77, "mean_tensile_stress_in_plane_GPa": 1.8, "mean_bond_lengths_A": {"Si–Si": 2.362}, "band_gap_eV": {"HSE06": 0.964, "HSE06 with spin–orbit coupling": 0.961}, "HSE06_valleys_above_conduction_edge_eV": {"Δ": [0.16, 0.16, 0.0], "X": [0.31, 0.31, 0.16], "L": [1.12, 1.12, 1.12, 1.12], "Γ": [2.22]}, "r2SCAN_splitting_of_top_two_valence_bands_eV": 0.117, "structure_before_relaxing": {"cell_A": [[3.879, 0.0, 0.0], [0.0, 3.879, 0.0], [0.0, 0.0, 5.382]], "symbols": ["Si", "Si", "Si", "Si"], "positions_A": [[0.0, 0.0, 0.673], [1.94, 0.0, 2.018], [1.94, 1.94, 3.364], [0.0, 1.94, 4.709]]}, "structure_after_relaxing": {"cell_A": [[3.879, 0.0, 0.0], [0.0, 3.879, 0.0], [0.0, 0.0, 5.39]], "symbols": ["Si", "Si", "Si", "Si"], "positions_A": [[-0.0, 0.0, 0.674], [1.94, -0.0, 2.021], [1.94, 1.94, 3.369], [0.0, 1.94, 4.716]]}}, "second_layer": {"material": "Si0.25Ge0.75", "cell": "one special quasirandom structure of 32 atoms", "unstrained_a_by_Vegards_law_A": 5.596, "mean_strain_in_plane_percent": -1.97, "strain_along_growth_axis_percent": 1.26, "mean_tensile_stress_in_plane_GPa": -3.1, "mean_bond_lengths_A": {"Ge–Ge": 2.42, "Si–Ge": 2.383, "Si–Si": 2.349}, "band_gap_eV": {"HSE06": 0.807, "HSE06 with spin–orbit coupling": 0.728}, "HSE06_valleys_above_conduction_edge_eV": {"Δ": [0.0, 0.0, 0.28], "X": [0.14, 0.14, 0.36], "L": [0.27, 0.29, 0.27, 0.29], "Γ": [1.05]}, "splitting_of_top_two_valence_bands_from_its_parents_under_this_strain_eV": 0.111, "small_cells_own_highest_level_above_the_valence_edge_eV": -0.003, "structure_before_relaxing": {"cell_A": [[7.758, 0.0, 0.0], [0.0, 7.758, 0.0], [0.0, 0.0, 11.403]], "symbols": ["Ge", "Ge", "Ge", "Ge", "Si", "Ge", "Ge", "Ge", "Ge", "Ge", "Ge", "Ge", "Si", "Si", "Ge", "Ge", "Ge", "Ge", "Ge", "Si", "Ge", "Ge", "Ge", "Ge", "Ge", "Ge", "Si", "Ge", "Si", "Ge", "Si", "Si"], "positions_A": [[0.0, 0.0, 0.713], [1.94, 0.0, 2.138], [1.94, 1.94, 3.563], [0.0, 1.94, 4.989], [0.0, 0.0, 6.414], [1.94, 0.0, 7.839], [1.94, 1.94, 9.265], [0.0, 1.94, 10.69], [0.0, 3.879, 0.713], [1.94, 3.879, 2.138], [1.94, 5.819, 3.563], [0.0, 5.819, 4.989], [0.0, 3.879, 6.414], [1.94, 3.879, 7.839], [1.94, 5.819, 9.265], [0.0, 5.819, 10.69], [3.879, 0.0, 0.713], [5.819, 0.0, 2.138], [5.819, 1.94, 3.563], [3.879, 1.94, 4.989], [3.879, 0.0, 6.414], [5.819, 0.0, 7.839], [5.819, 1.94, 9.265], [3.879, 1.94, 10.69], [3.879, 3.879, 0.713], [5.819, 3.879, 2.138], [5.819, 5.819, 3.563], [3.879, 5.819, 4.989], [3.879, 3.879, 6.414], [5.819, 3.879, 7.839], [5.819, 5.819, 9.265], [3.879, 5.819, 10.69]]}, "structure_after_relaxing": {"cell_A": [[7.758, 0.0, 0.0], [0.0, 7.758, 0.0], [0.0, 0.0, 11.332]], "symbols": ["Ge", "Ge", "Ge", "Ge", "Si", "Ge", "Ge", "Ge", "Ge", "Ge", "Ge", "Ge", "Si", "Si", "Ge", "Ge", "Ge", "Ge", "Ge", "Si", "Ge", "Ge", "Ge", "Ge", "Ge", "Ge", "Si", "Ge", "Si", "Ge", "Si", "Si"], "positions_A": [[-0.004, -0.004, 0.709], [1.948, -0.002, 2.13], [1.966, 1.944, 3.577], [-0.001, 1.943, 5.016], [-0.009, -0.013, 6.381], [1.921, -0.006, 7.763], [1.937, 1.97, 9.166], [0.0, 1.947, 10.617], [-0.008, 3.884, 0.714], [1.943, 3.883, 2.125], [1.935, 5.816, 3.558], [-0.024, 5.815, 4.986], [0.016, 3.891, 6.401], [1.946, 3.886, 7.743], [1.967, 5.789, 9.184], [-0.022, 5.812, 10.59], [3.884, -0.035, 0.681], [5.811, -0.025, 2.16], [5.793, 1.948, 3.582], [3.88, 1.969, 4.991], [3.886, 0.017, 6.351], [5.836, -0.029, 7.792], [5.821, 1.943, 9.189], [3.879, 1.943, 10.613], [3.888, 3.914, 0.687], [5.816, 3.905, 2.154], [5.823, 5.811, 3.564], [3.901, 5.788, 4.961], [3.862, 3.863, 6.375], [5.811, 3.906, 7.77], [5.794, 5.813, 9.205], [3.9, 5.815, 10.586]]}}, "superlattice_before_relaxing": {"cell_A": [[7.758, 0.0, 0.0], [0.0, 7.758, 0.0], [0.0, 0.0, 33.169]], "symbols": ["Si", "Si", "Si", "Si", "Si", "Si", "Si", "Si", "Si", "Si", "Si", "Si", "Si", "Si", "Si", "Si", "Si", "Si", "Si", "Si", "Si", "Si", "Si", "Si", "Si", "Si", "Si", "Si", "Si", "Si", "Si", "Si", "Si", "Si", "Si", "Si", "Si", "Si", "Si", "Si", "Si", "Si", "Si", "Si", "Si", "Si", "Si", "Si", "Ge", "Ge", "Ge", "Ge", "Si", "Ge", "Ge", "Ge", "Ge", "Ge", "Ge", "Ge", "Si", "Si", "Ge", "Ge", "Ge", "Ge", "Ge", "Si", "Ge", "Ge", "Ge", "Ge", "Ge", "Ge", "Si", "Ge", "Si", "Ge", "Si", "Si", "Ge", "Ge", "Ge", "Ge", "Ge", "Ge", "Ge", "Ge", "Ge", "Ge", "Ge", "Si", "Ge", "Ge", "Si", "Ge"], "positions_A": [[0.0, 0.0, 0.674], [1.94, 0.0, 2.021], [1.94, 1.94, 3.369], [0.0, 1.94, 4.716], [0.0, 0.0, 6.064], [1.94, 0.0, 7.411], [1.94, 1.94, 8.759], [0.0, 1.94, 10.106], [0.0, 0.0, 11.454], [1.94, 0.0, 12.801], [1.94, 1.94, 14.149], [0.0, 1.94, 15.497], [0.0, 3.879, 0.674], [1.94, 3.879, 2.021], [1.94, 5.819, 3.369], [0.0, 5.819, 4.716], [0.0, 3.879, 6.064], [1.94, 3.879, 7.411], [1.94, 5.819, 8.759], [0.0, 5.819, 10.106], [0.0, 3.879, 11.454], [1.94, 3.879, 12.801], [1.94, 5.819, 14.149], [0.0, 5.819, 15.497], [3.879, 0.0, 0.674], [5.819, 0.0, 2.021], [5.819, 1.94, 3.369], [3.879, 1.94, 4.716], [3.879, 0.0, 6.064], [5.819, 0.0, 7.411], [5.819, 1.94, 8.759], [3.879, 1.94, 10.106], [3.879, 0.0, 11.454], [5.819, 0.0, 12.801], [5.819, 1.94, 14.149], [3.879, 1.94, 15.497], [3.879, 3.879, 0.674], [5.819, 3.879, 2.021], [5.819, 5.819, 3.369], [3.879, 5.819, 4.716], [3.879, 3.879, 6.064], [5.819, 3.879, 7.411], [5.819, 5.819, 8.759], [3.879, 5.819, 10.106], [3.879, 3.879, 11.454], [5.819, 3.879, 12.801], [5.819, 5.819, 14.149], [3.879, 5.819, 15.497], [7.755, 7.755, 16.879], [1.948, 7.756, 18.301], [1.966, 1.944, 19.747], [7.758, 1.943, 21.186], [7.75, 7.746, 22.552], [1.921, 7.753, 23.934], [1.937, 1.97, 25.336], [0.0, 1.947, 26.788], [7.751, 3.884, 16.884], [1.943, 3.883, 18.295], [1.935, 5.816, 19.728], [7.735, 5.815, 21.156], [0.016, 3.891, 22.572], [1.946, 3.886, 23.913], [1.967, 5.789, 25.355], [7.737, 5.812, 26.76], [3.884, 7.724, 16.851], [5.811, 7.733, 18.33], [5.793, 1.948, 19.752], [3.88, 1.969, 21.161], [3.886, 0.017, 22.522], [5.836, 7.73, 23.962], [5.821, 1.943, 25.359], [3.879, 1.943, 26.784], [3.888, 3.914, 16.857], [5.816, 3.905, 18.324], [5.823, 5.811, 19.734], [3.901, 5.788, 21.132], [3.862, 3.863, 22.545], [5.811, 3.906, 23.94], [5.794, 5.813, 25.376], [3.9, 5.815, 26.756], [7.755, 7.755, 28.212], [1.948, 7.756, 29.633], [1.966, 1.944, 31.08], [7.758, 1.943, 32.519], [7.751, 3.884, 28.216], [1.943, 3.883, 29.627], [1.935, 5.816, 31.061], [7.735, 5.815, 32.489], [3.884, 7.724, 28.183], [5.811, 7.733, 29.663], [5.793, 1.948, 31.085], [3.88, 1.969, 32.494], [3.888, 3.914, 28.19], [5.816, 3.905, 29.656], [5.823, 5.811, 31.067], [3.901, 5.788, 32.464]]}, "superlattice_after_relaxing": {"cell_A": [[7.758, 0.0, 0.0], [0.0, 7.758, 0.0], [0.0, 0.0, 33.169]], "symbols": ["Si", "Si", "Si", "Si", "Si", "Si", "Si", "Si", "Si", "Si", "Si", "Si", "Si", "Si", "Si", "Si", "Si", "Si", "Si", "Si", "Si", "Si", "Si", "Si", "Si", "Si", "Si", "Si", "Si", "Si", "Si", "Si", "Si", "Si", "Si", "Si", "Si", "Si", "Si", "Si", "Si", "Si", "Si", "Si", "Si", "Si", "Si", "Si", "Ge", "Ge", "Ge", "Ge", "Si", "Ge", "Ge", "Ge", "Ge", "Ge", "Ge", "Ge", "Si", "Si", "Ge", "Ge", "Ge", "Ge", "Ge", "Si", "Ge", "Ge", "Ge", "Ge", "Ge", "Ge", "Si", "Ge", "Si", "Ge", "Si", "Si", "Ge", "Ge", "Ge", "Ge", "Ge", "Ge", "Ge", "Ge", "Ge", "Ge", "Ge", "Si", "Ge", "Ge", "Si", "Ge"], "positions_A": [[-0.004, -0.001, 0.709], [1.943, -0.001, 2.035], [1.939, 1.94, 3.38], [0.003, 1.94, 4.729], [0.001, -0.002, 6.07], [1.939, -0.001, 7.416], [1.939, 1.94, 8.758], [0.0, 1.94, 10.103], [0.001, 0.001, 11.446], [1.94, 0.002, 12.792], [1.941, 1.938, 14.144], [-0.008, 1.936, 15.472], [-0.005, 3.879, 0.706], [1.943, 3.88, 2.032], [1.944, 5.818, 3.38], [0.0, 5.819, 4.721], [0.001, 3.881, 6.07], [1.939, 3.88, 7.416], [1.939, 5.819, 8.76], [0.001, 5.819, 10.104], [0.001, 3.879, 11.448], [1.939, 3.878, 12.797], [1.938, 5.822, 14.138], [-0.001, 5.824, 15.479], [3.883, 0.021, 0.692], [5.815, 0.007, 2.044], [5.819, 1.94, 3.393], [3.876, 1.94, 4.73], [3.878, -0.0, 6.073], [5.819, -0.0, 7.415], [5.819, 1.94, 8.759], [3.879, 1.94, 10.103], [3.878, 0.0, 11.446], [5.819, -0.001, 12.787], [5.818, 1.938, 14.129], [3.887, 1.939, 15.477], [3.884, 3.857, 0.689], [5.815, 3.872, 2.042], [5.814, 5.818, 3.38], [3.879, 5.819, 4.729], [3.878, 3.879, 6.073], [5.819, 3.88, 7.415], [5.819, 5.819, 8.76], [3.878, 5.818, 10.103], [3.878, 3.88, 11.449], [5.82, 3.881, 12.79], [5.82, 5.821, 14.135], [3.88, 5.821, 15.472], [7.75, 7.763, 16.873], [1.943, 7.77, 18.303], [1.959, 1.946, 19.759], [7.756, 1.945, 21.198], [7.749, 7.742, 22.551], [1.921, 7.751, 23.93], [1.936, 1.972, 25.331], [0.001, 1.951, 26.788], [7.753, 3.875, 16.854], [1.936, 3.871, 18.291], [1.934, 5.815, 19.715], [7.736, 5.813, 21.151], [0.016, 3.895, 22.573], [1.947, 3.886, 23.908], [1.967, 5.786, 25.351], [7.736, 5.807, 26.758], [3.888, 7.757, 16.866], [5.816, 7.739, 18.339], [5.8, 1.953, 19.758], [3.882, 1.972, 21.16], [3.888, 0.016, 22.516], [5.836, 7.727, 23.961], [5.822, 1.944, 25.356], [3.878, 1.944, 26.779], [3.885, 3.881, 16.86], [5.823, 3.901, 18.315], [5.825, 5.808, 19.727], [3.901, 5.785, 21.123], [3.862, 3.864, 22.542], [5.81, 3.908, 23.936], [5.794, 5.811, 25.374], [3.901, 5.813, 26.749], [7.756, 7.752, 28.205], [1.949, 7.751, 29.627], [1.975, 1.938, 31.071], [7.76, 1.938, 32.489], [7.749, 3.885, 28.227], [1.952, 3.886, 29.633], [1.94, 5.82, 31.072], [7.728, 5.82, 32.484], [3.882, 7.72, 28.173], [5.809, 7.731, 29.648], [5.785, 1.935, 31.078], [3.879, 1.937, 32.502], [3.889, 3.916, 28.185], [5.807, 3.907, 29.665], [5.817, 5.823, 31.066], [3.908, 5.821, 32.485]]}, "run_times": ["r²SCAN+rVV10 relaxation of a strained layer in VASP, 2 runs (4 to 32 atoms): 111 to 1,619 s each on 16 vCPUs (AMD EPYC).", "r²SCAN and HSE06 levels of a strained layer in VASP, 2 runs (4 to 32 atoms): 34 to 2,600 s each on 16 vCPUs (Intel Xeon).", "r²SCAN levels of a strained layer, without and with spin–orbit coupling, in VASP, 2 runs (4 to 32 atoms): 35 to 777 s each on 16 vCPUs (Intel Xeon).", "r²SCAN relaxation of the superlattice in VASP (96 atoms): 1,735 s on 60 vCPUs (AMD EPYC)."]}